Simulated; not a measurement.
{"formula": "BaCuSi2O6", "space_group": "I4/mmm", "property": "Bader charges", "method": {"name": "r²SCAN, with Bader's analysis of the density", "program": "our DFT code", "known_error": "In our tests on over 100 crystals, our DFT code's and VASP's mean charges of an element differed by 0.01 e in the median, and by about 0.3 e at most, in perchlorates, where our DFT code's match a calculation with all the electrons."}, "notes": ["Sites are numbered by element in the order of the structure's list, and are given only where an element's atoms differ by 0.05 e or more.", "A Bader charge is not an oxidation state: in a salt it's usually smaller, and in an alloy it also counts how the atoms share the space.", "Our own script averages the atoms' charges, and gives any maximum of the density on a bond between two like atoms of a non-metal or metalloid to those atoms.", "The remaining notes are on the crystal's structure and ground state.", "r²SCAN can choose the wrong magnetic order, or give one to a crystal that really has none."], "caution": "The crystal's structure or ground state is in some doubt; see the notes after the results.", "values": {"mean_charges_e": {"Ba": 1.7, "Cu": 1.17, "Si": 3.33, "O": -1.59}, "charges_of_unlike_sites_e": {"O1": -1.71, "O2": -1.53}, "mean_basin_volumes_Å3": {"Ba": 24.9, "Cu": 12.1, "Si": 2.8, "O": 15.9}}, "structure": {"cell": {"a": 7.117, "c": 10.969}, "sites": [["Ba", "4d", 0, 0.5, 0.25], ["Cu", "4e", 0, 0, 0.3762], ["Si", "8h", 0.2264, 0.2264, 0], ["O", "8i", 0.265, 0, 0], ["O", "16m", 0.1915, 0.1915, 0.3743]], "relaxed_in": "r²SCAN", "starting_structure": "a calculated one from the Materials Project"}, "ground_state": {"method": "r²SCAN", "program": "our DFT code", "energy_above_hull_meV_per_atom": 7, "magnetic_order": "antiferromagnetic"}, "notes_on_the_results": {"notes": ["The remaining notes are on the crystal's structure and ground state.", "The crystal lies 7 meV per atom above another structure of this formula, a measured one (COD 2102629) in space group I4_1/acd.", "Without a U, the gap in r²SCAN of a compound with moments on an open d shell can be several times too narrow."]}, "run_times": {"this_property": ["Our DFT code, r²SCAN single point with Bader charges (20 atoms, 144 k-points, spin-polarised): 15 s on 16 vCPUs (AMD EPYC)."]}}